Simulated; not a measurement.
{"formula": "Sc6Mn2Zn", "space_group": "Immm", "property": "relaxed structure and formation energy", "method": {"name": "r²SCAN", "program": "dft", "known_error": "On magnetic metals in our tests, it missed measured formation enthalpies by 0.08 eV per atom and volumes by 2% on average. Its competing phases and elements may have used any of our builds. Put on one zero, their energies agreed within 0.13 meV per atom in nine of ten, but about one magnetic run in fifty ended in another state."}, "notes": ["A learned potential took the relaxation's first steps, and DFT finished it. No distortion of lower symmetry was looked for, except any that an order of spins or orbitals brings, so the crystal may be unstable against one.", "The hull is built from a list of measured and predicted phases of these elements, in the same method. Most of those were relaxed by a learned potential and then loosely by DFT, which in a few left the potential's cell as it was.", "In our tests the cohesive energies of 22 transition metals missed by 0.4 eV per atom on average, and a compound carries its elements' errors in proportion.", "The states at the Fermi level are averaged over about 0.1 eV.", "A label such as Sc1 counts that element's sites, in the structure's order.", "The formation energy is relative to hcp Sc (ferromagnetic in r²SCAN, unlike the real metal; the moments lower that metal by about 40 meV per Sc atom), antiferromagnetic δ-Mn (lower in r²SCAN than its usual form) and hcp Zn.", "Our list of phases has no other structure of this formula, so none was compared.", "r²SCAN can give a metal moments that are too large, or that the real one lacks, and can choose the wrong order."], "structure": {"cell": {"a": 8.852, "b": 9.251, "c": 9.234}, "sites": [["Sc", "8l", 0, 0.2142, 0.1747], ["Sc", "8m", 0.3045, 0, 0.2504], ["Sc", "8n", 0.3229, 0.2706, 0], ["Mn", "4e", 0.1454, 0, 0], ["Mn", "4i", 0, 0, 0.3664], ["Zn", "2b", 0, 0.5, 0.5], ["Zn", "2d", 0.5, 0, 0.5]], "relaxed_in": "r²SCAN", "before_relaxation": {"source": "a calculated one from the Alexandria database", "space_group": "Immm", "cell": {"a": 8.739, "b": 8.88, "c": 9.259}, "sites": [["Sc", "8l", 0, 0.2097, 0.185], ["Sc", "8m", 0.2933, 0, 0.2368], ["Sc", "8n", 0.3137, 0.28, 0], ["Mn", "4e", 0.1248, 0, 0], ["Mn", "4i", 0, 0, 0.3874], ["Zn", "2b", 0, 0.5, 0.5], ["Zn", "2d", 0.5, 0, 0.5]]}}, "values": {"formation_energy_eV_per_atom": -0.067, "energy_above_hull_meV_per_atom": 77, "cohesive_energy_eV_per_atom": 3.63, "band_gap_eV": 0.0, "states_at_fermi_level_per_eV_per_atom": 0.91, "unenhanced_sommerfeld_coefficient_mJ_per_K2_per_mol_of_atoms": 2.14, "density_g_per_cm3": 3.91, "volume_Å3_per_atom": 21.0, "magnetic_order": "ferromagnetic", "kind_of_order_is_decided_in_this_method": true, "net_moment_μB_per_formula_unit": 4.19, "dimensions_of_bonding": 3, "is_polar": false, "nearest_neighbours_Å": {"Mn–Mn": 2.47, "Sc–Mn": 2.66, "Sc–Zn": 2.88}, "neighbours": {"Sc1": "3 Mn (1 at 2.66 and 2 at 2.86 Å), 1 Zn at 3.10 Å and 9 Sc at 3.23 to 3.42 Å", "Sc2": "2 Mn at 2.71 and 2.90 Å, 2 Zn at 2.88 and 2.89 Å and 9 Sc at 3.23 to 3.46 Å", "Sc3": "3 Mn (2 at 2.91 and 1 at 2.96 Å), 2 Zn at 2.95 and 3.56 Å and 9 Sc at 3.13 to 3.41 Å", "Mn1": "1 Mn at 2.57 Å, 8 Sc (2 at 2.71, 4 at 2.86 and 2 at 2.96 Å) and 1 Zn at 3.14 Å", "Mn2": "1 Mn at 2.47 Å and 8 Sc (2 at 2.66, 2 at 2.90 and 4 at 2.91 Å)", "Zn1": "8 Sc (4 at 2.89 and 4 at 2.95 Å) and 2 Mn at 3.14 Å", "Zn2": "12 Sc (4 at 2.88, 4 at 3.10 and 4 at 3.56 Å) [distorted icosahedron]"}, "lowest_mixture_of_other_formulas": [{"formula": "ScMn2", "space_group": "Fd-3m", "share_of_atoms": 0.333, "formation_energy_eV_per_atom": -0.138, "structure_is_by_analogy": true}, {"formula": "Sc2Zn", "space_group": "Pnma", "share_of_atoms": 0.333, "formation_energy_eV_per_atom": -0.295, "structure_is_from": "OQMD"}, {"formula": "Sc", "share_of_atoms": 0.333}], "energy_above_that_mixture_meV_per_atom": 77}, "run_times": {"relaxation_and_ground_state": ["The learned potential PET-OMat, first guess at the structure, which DFT may not use (18 atoms): 8 s on 4 vCPUs (Intel Xeon).", "r²SCAN single point (18 atoms, 3×3×3 k-mesh, spin-polarised): 44 s on 4 vCPUs (Intel Xeon).", "r²SCAN single point, 26 runs (spin-polarised): from 25 s (18 atoms, 108 k-points, light settings) to 6.5 min (72 atoms, 64 k-points) on 16 vCPUs, summing to 46 min.", "r²SCAN relaxation, 4 runs (spin-polarised): from 82 s (18 atoms, 108 k-points, 8 steps) to 4.7 min (72 atoms, 24 k-points, 7 steps) on 16 vCPUs (Intel Xeon), summing to 11 min.", "r²SCAN single point (18 atoms, 108 k-points, spin-polarised, light settings): 37 s on 16 vCPUs (Intel Xeon).", "r²SCAN single point with band energies (18 atoms, 256 k-points, bands at 102 k-points, spin-polarised): 2.1 min on 16 vCPUs (Intel Xeon).", "Together these used 16 vCPU-hours."]}}